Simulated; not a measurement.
{"formula": "Co6AgP4", "space_group": "P-6m2", "property": "plasma frequency and Fermi velocity", "method": {"name": "r²SCAN", "program": "The DFT code and BoltzTraP2 26.3.1", "known_error": "In our tests on 28 metals, its plasma frequencies missed the measured ones by 13% in the median and were mostly too high, most of all in the magnets Fe and FeSn, at 1.7 and 2.6 times the measured."}, "notes": ["BoltzTraP2 interpolated the bands from 6949 irreducible k-points. The sums over the Fermi surface are at 300 K, without spin–orbit coupling, averaged over magnetic domains. The plasma frequency is Drude's, unscreened. All electrons are taken to have one mean free path λ, which isn't calculated. Correlations that make electrons heavier are left out.", "These are the figures of the magnetic order that is given, and can change much with that order.", "The remaining notes are on the crystal's structure and ground state.", "r²SCAN puts the magnetic metals Cr, Fe and Co too low in energy beside many of their compounds, so one that has been made can seem unstable, most of all where that element is among its competing phases.", "r²SCAN can give a metal moments that are too large, or that the real one lacks, and can choose the wrong order."], "values": {"plasma_frequency_eV": 2.02, "rms_fermi_velocity_1e5_m_per_s": 2.98, "resistivity_times_mean_free_path_1e-16_ohm_m2": 40.8, "lowest_plasma_frequency_eV": 1.92, "highest_plasma_frequency_eV": 2.21, "resistivity_times_mean_free_path_along_best_axis_1e-16_ohm_m2": 31.2, "resistivity_times_mean_free_path_along_worst_axis_1e-16_ohm_m2": 48.3}, "structure": {"cell": {"a": 6.553, "c": 3.316}, "sites": [["Co", "3j", 0.5362, 0.4638, 0], ["Co", "3k", 0.1981, 0.8019, 0.5], ["Ag", "1a", 0, 0, 0], ["P", "1c", "1/3", "2/3", 0], ["P", "3k", 0.8131, 0.1869, 0.5]], "relaxed_in": "r²SCAN", "starting_structure": "a calculated one from the Open Quantum Materials Database"}, "ground_state": {"method": "r²SCAN", "program": "dft", "energy_above_hull_meV_per_atom": 56, "magnetic_order": "antiferromagnetic"}, "notes_on_the_results": {"notes": ["The plasma frequency is 1.92 eV in the ab plane and 2.21 along c, with a root mean square of 2.02. On their own k-mesh, these sums have 0.20 states per eV and atom at the Fermi level.", "The resistivity times λ is 48.3 × 10⁻¹⁶ Ω m² in the ab plane and 31.2 along c, with a harmonic mean of 40.8."]}, "run_times": {"this_property": ["r²SCAN single point with band energies, 40 runs (22 atoms, 512 k-points, spin-polarised): from 71 s (bands at 58 k-points) to 4.3 min (bands at 320 k-points) on 16 vCPUs (AMD EPYC), summing to 1.9 h.", "BoltzTraP2, band interpolation and Boltzmann transport, 5 runs (22 atoms, 20 bands): from 6 s (58 irreducible k-points) to 45 s (2,533 irreducible k-points) on 4 vCPUs (AMD EPYC), summing to 74 s.", "BoltzTraP2, band interpolation and Boltzmann transport (22 atoms, 20 bands, 6,949 irreducible k-points): 5.5 min on 32 vCPUs (AMD EPYC).", "Together these used 33 vCPU-hours."]}}